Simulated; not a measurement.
{"formula": "CuHg(SeO3)2", "space_group": "P2_1/c", "property": "relaxed structure and ground state", "method": {"name": "revPBE", "program": "dft", "in_general": "The crystal is relaxed with density functional theory in a plane-wave PAW code, using revPBE, a GGA functional, with spin. DFT starts from a learned potential's guess (PET-MAD or PET-OMat) where that lies near the starting structure, and from the starting structure too where the guess goes far. A few collinear magnetic orders are tried wherever a moment survives, and the relaxation keeps the starting symmetry unless such an order lowers it. All this is at 0 K, for perfectly ordered crystals, without zero-point energy, spin–orbit coupling, a Hubbard U or long-range dispersion forces."}, "values": {"volume_Å3_per_atom": 24.07, "density_g_per_cm3": 3.57, "formation_energy_eV_per_atom": -0.54, "band_gap_eV": 1.04, "least_direct_gap_eV": 1.04, "magnetic_order": "antiferromagnetic", "net_spin_moment_μB_per_formula_unit": 0.0, "largest_atomic_spin_moment_μB": 0.58}, "structure": {"cell": {"a": 8.271, "b": 14.453, "c": 8.285, "beta": 103.52}, "sites": [["Cu", "4e", 0.2561, 0.1261, 0.4736], ["Hg", "4e", 0.3218, 0.1021, 0], ["Se", "4e", -0.0431, 0.715, 0.7635], ["Se", "4e", 0.4142, 0.5576, 0.1573], ["O", "4e", -0.063, 0.6702, 0.9496], ["O", "4e", -0.0775, 0.6207, 0.6246], ["O", "4e", 0.2264, 0.2226, 0.2998], ["O", "4e", 0.3548, 0.0557, 0.6758], ["O", "4e", 0.3772, 0.0472, 0.3424], ["O", "4e", 0.4332, 0.5928, 0.3653]], "relaxed_in": "revPBE", "starting_structure": "a measured one from the Crystallography Open Database", "before_relaxation": {"space_group": "P2_1/c", "cell": {"a": 7.583, "b": 10.367, "c": 7.413, "beta": 95.01}, "sites": [["Cu", "4e", 0.1831, 0.082, 0.4806], ["Hg", "4e", 0.2398, 0.055, 0.0091], ["Se", "4e", 0.0682, 0.7185, 0.7444], ["Se", "4e", 0.4515, 0.6086, 0.1905], ["O", "4e", 0.0391, 0.6163, 0.9184], ["O", "4e", 0.0493, 0.6152, 0.5646], ["O", "4e", 0.1355, 0.2121, 0.2869], ["O", "4e", 0.293, 0.0078, 0.7077], ["O", "4e", 0.3685, 0.0153, 0.3411], ["O", "4e", 0.4971, 0.6423, 0.4134]]}}, "measured": ["The calculation began from the structure of COD 7035128 (Cao et al., Dalton Transactions, 2015, doi:10.1039/c5dt01257k)."], "notes_on_the_results": {"notes": ["Relaxed CuHg(SeO₃)₂: space group P2_1/c, 40 atoms in the primitive cell, 24.07 Å³ per atom, 3.57 g/cm³", "Neighbours: Cu has 4 O at 1.96 to 2.00 Å [CuO₄, with angles of 90 to 160°]. Hg has 4 O (2 at 2.06 to 2.08 and 2 at 2.84 to 2.88 Å, the nearest two 176° apart) [HgO₄, with angles of 63 to 176°; 1 more O at 3.03 Å]. Se1 and Se2 have 3 O at 1.72 to 1.77 Å [SeO₃ trigonal pyramid]. O1 and O3 have 1 Se at 1.72 to 1.74 Å and 1 Cu at 1.96 to 1.98 Å (Se–O–Cu 122 to 132°). O2 and O6 have 1 Se at 1.76 to 1.77 Å and 1 Hg at 2.06 to 2.08 Å (Se–O–Hg 113 to 115°). O4 and O5 have 1 Se at 1.73 Å, 1 Cu at 1.97 to 2.00 Å (Se–O–Cu 119 to 125°) and 1 Hg at 2.84 to 2.88 Å. The shortest Hg–Se distance is 3.22 Å and Cu–Hg 3.96 Å.", "The strongest bonds, judged by their lengths, form layers, and the shortest contact between those is Se–O at 4.24 Å.", "DFT ends in this structure from a learned potential's guess, which lay near the starting structure.", "Formation energy: −0.540 eV per atom, from fcc Cu (space group Fm-3m), fcc Hg (space group Fm-3m; revPBE puts this form 1 meV per atom lower than α-Hg), trigonal Se (space group P3_121) and O₂ molecules.", "Magnetism: antiferromagnetic, with no net moment. Spins are opposed in all of the Cu–Cu pairs at 5.38 Å and in none at 5.48 Å. The spins form alternating (100) layers, 3.9 to 4.1 Å apart. The moments within atomic spheres, whose radii are about 0.4 of each atom's shortest bond and so grow with it, are Cu ±0.58, O1 ±0.09, O3 ±0.08, O4 ±0.06, O5 ±0.07 μB.", "This is the lowest state found from 19 collinear starts. On the structure relaxed from parallel spins, rougher runs with fewer k-points give the states these energies in meV per Cu, by the share of Cu–Cu pairs that are opposed: this order (all at 5.37 Å, none at 5.48 Å and all at 5.67 Å), −9.1; all at 5.37 Å, none at 5.48 Å and none at 5.67 Å, −9.1; all at 5.37 Å, half at 5.48 Å and all at 5.67 Å, −7.4; all at 5.37 Å, half at 5.48 Å and none at 5.67 Å, −7.4; parallel, 0. With each relaxed and with the full k-points, this state lies 9.6 meV per Cu below parallel spins. The list leaves out further states, from −6.0 up.", "Band gap (revPBE): 1.04 eV, direct, at Γ. The valence bands are as high at the zone-boundary point k = (0.5, 0, 0), to within 0.01 eV. The conduction bands are as low at the zone-boundary point k = (0, 0.5, 0), to within 0.01 eV. Here k is in the reciprocal axes of the conventional cell."]}, "run_times": {"this_calculation": ["The learned potential PET-MAD, first guess at the structure, which DFT may not use (40 atoms): 31 s on 4 vCPUs (AMD EPYC).", "revPBE single point, 2 runs (40 atoms): 38 s (12 k-points, light settings) and 57 s (16 k-points, spin-polarised) on 4 vCPUs.", "revPBE single point, 22 runs (spin-polarised): from 11 s (40 atoms, 12 k-points, light settings) to 1.7 min (40 atoms, 36 k-points, light settings) on 16 vCPUs, summing to 12 min.", "revPBE relaxation, 4 runs (40 atoms, spin-polarised): from 51 s (18 k-points, 2 steps) to 5.7 min (36 k-points, 17 steps) on 16 vCPUs (Intel Xeon), summing to 11 min.", "revPBE single point with band energies, 2 runs (40 atoms, 48 k-points, spin-polarised): 3.7 min (bands at 48 k-points) and 3.9 min (bands at 45 k-points) on 16 vCPUs (Intel Xeon).", "Together these used 8.5 vCPU-hours."]}}